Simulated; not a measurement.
{"step": "SiHF3* → SiHF2* + F*", "face": "tetragonal MoSi₂(110)", "about": "Part of a network of reactions for the thermal atomic layer deposition of MoSi2 on itself. The slab was cut from the crystal at rev-vdW-DF2's lattice (a = 3.215, c = 7.867 Å), and is 6.8 Å thick, with its lowest 50% of atoms held and Mo and Si outermost. In rev-vdW-DF2 its surface energy is 8% above that of the lowest face that was tried, (112), at chemical potentials midway between those of the film's equilibria with its two neighbouring solids. In rev-vdW-DF2's tests of this slab with Cl, CO and an adatom, a finer k-mesh than the energies' moved an energy of adsorption by up to 0.005 eV (0.2%), a wider cell (where the site was the same) by 0.007 eV (0.3%), and more held layers by 0.04 eV (2.1%), where the percentages are of those energies' mean size. The film is taken to be this form of the crystal, though it may grow in another, or be amorphous.", "method": "Plane-wave PAW DFT in our DFT code. rev-vdW-DF2 made the structures and vibrations, from starts that learned potentials proposed, and r²SCAN+rVV10, optB88-vdW and RPBE are single points on those structures. optB88-vdW is close kin to rev-vdW-DF2, so their agreement shows little, and RPBE has no dispersion, so it binds large fragments too weakly. A star marks what is adsorbed. Each fragment is alone in its cell on a clean face, where a film that grows is crowded and rough. Energies are electronic, with no zero-point energy unless they say so. The slab is Mo28Si56, with its lowest 42 atoms held, in a cell of 1.25 nm² by 25 Å, with a dipole correction. Its k-mesh is 2×2 shifted for structures and 3×3 for energies, which are extrapolated from a Gaussian smearing of 0.2 eV. Each energy had a search for lower electronic states. rev-vdW-DF2's also tested for a magnet, and the other methods have spin only where it found one. Wavenumbers are with the slab held still, so by the reduced mass the stretch of a bond to one of its atoms is too low, by up to about half where that atom is much the lighter. Reactants and products are each at their lowest found, and apart, from runs that aren't among those timed here. For a metal complex that any cycle doses, a whole silane, H2, O2, O3 and N2O, that is only among the forms in which it lands from the gas. Free molecules and solids were relaxed in rev-vdW-DF2 too, in cells and meshes of their own, and each method has one cutoff for them and the slab. Atoms count as bonded within 1.22 times the sum of their covalent radii plus 0.1 Å, and hollows of different stacking aren't told apart.", "search": "The learned potential PET-MAD began 18 scans and 40 guesses with the bonds half made, and refined the lowest, which it also tried at 24 other places. Another learned potential climbed from 32 copies of the lowest tops. A second search began from a low pose of SiHF3* that DFT had relaxed. DFT tried 4 of the lowest paths, and a lower one may exist. Moves between sites and conformers are taken to be faster than the step. One calculator jumped between all these structures, which is the likely cause of any warning on its trajectory's energy.", "known_errors": ["Against 15 barriers of small molecules on Ru, Rh, Ir and NiAl, derived from measurements (three are those of functionals that match molecular beams, one of them RPBE), the mean absolute error was 0.41 eV (46% of the mean size) in rev-vdW-DF2, 0.50 (55%) in r²SCAN+rVV10, 0.35 (39%) in optB88-vdW and 0.16 (18%) in RPBE. On average rev-vdW-DF2 put the 7 from the gas 0.56 eV (77%) too low, the 5 splittings on the surface 0.29 eV (31%) too low and the 3 recombinations 0.28 eV (22%) too high. In rev-vdW-DF2, 29 differences between them of over 0.2 eV (0.87 on average) were 58% off, and 86% had the right sign. So rev-vdW-DF2 missed our pass mark (0.2 eV and 25%, with differences under 50% off and 85% right in sign). RPBE met it. Trends between faces are barely tested. No measured case had a halogen, a precursor or a large ligand, or was on Mo or a silicide.", "A random 162 steps were searched again on PET-MAD alone, about three times as hard and from another seed. In rev-vdW-DF2 its top was over 0.1 eV lower (about 14% of a typical barrier) in 24, and that much higher in 11. Only 10 of the lower ones were converged saddles that lead to the products, and those were at most 0.5 eV lower.", "As a test of the program alone, VASP made r²SCAN+rVV10 single points on the same structures for 1099 steps of smaller fragments without spin. Its barriers differed from our DFT code's by a mean 0.004 eV (0.6% of their mean size), and by at most 0.03."], "outcome": "The top is a saddle that was converged on DFT's forces, with a negative curvature along its mode. DFT relaxations from its two sides gave the structures before and after it. Those could stop at 0.05 eV/Å, so either may be a shelf and no true minimum.", "top_above_the_reactants_eV": {"rev-vdW-DF2": 1.09, "r²SCAN+rVV10": 1.19, "optB88-vdW": 1.1, "RPBE": 1.25, "range": "0.16 eV, 14% of their mean size (0.10 eV without RPBE)"}, "top_above_the_free_molecule_eV": {"rev-vdW-DF2": -0.01, "r²SCAN+rVV10": -0.01, "optB88-vdW": 0.04, "RPBE": 0.74, "range": "0.75 eV, 375% of their mean size (0.05 eV without RPBE)", "signs": "too near zero to tell"}, "reaction_energy_eV": {"rev-vdW-DF2": 0.48, "r²SCAN+rVV10": 0.58, "optB88-vdW": 0.47, "RPBE": 0.54, "range": "0.11 eV, 21% of their mean size (0.11 eV without RPBE)", "signs": "agree"}, "rates": {"about": "By transition-state theory, at kT/h over the highest in free energy of the top and the two sides, with no tunnelling, diffusion or count of equivalent paths. Where two fragments meet, a constant is per site, and is to be multiplied by both coverages. The adsorbate's atoms vibrate harmonically on a rigid slab, with imaginary modes and those under 50 cm⁻¹ raised to that, which understates the entropy of what is loosely bound.", "°C": [200, 300, 400], "forward": {"rev-vdW-DF2_zero_point_change_to_the_top_eV": -0.04, "rev-vdW-DF2_prefactor_over_the_top_at_300_°C_per_s": "1.6e+12", "log10_rate_constant_per_s": {"rev-vdW-DF2": [1.0, 3.0, 4.4], "r²SCAN+rVV10": [-0.2, 2.0, 3.6], "optB88-vdW": [0.8, 2.8, 4.2], "RPBE": [-0.7, 1.6, 3.2], "range": [1.7, 1.4, 1.2], "range_without_RPBE": [1.2, 1.0, 0.8]}}, "backward": {"rev-vdW-DF2_zero_point_change_to_the_top_eV": -0.02, "rev-vdW-DF2_prefactor_over_the_top_at_300_°C_per_s": "2.1e+12", "log10_rate_constant_per_s": {"rev-vdW-DF2": [6.0, 7.2, 7.9], "r²SCAN+rVV10": [6.0, 7.1, 7.9], "optB88-vdW": [5.8, 6.9, 7.7], "RPBE": [5.1, 6.3, 7.2], "range": [0.9, 0.9, 0.7], "range_without_RPBE": [0.2, 0.3, 0.2]}}, "from_the_gas": {"about": "Of an ideal gas that is trapped at every collision, and then either leaves or takes this step, on 15 sites a nm².", "collisions_per_site_and_s_at_10_Pa": [8700.0, 7900.0, 7300.0], "log10_chance_per_collision": {"rev-vdW-DF2": [-3.7, -3.7, -3.6], "r²SCAN+rVV10": [-3.8, -3.7, -3.6], "optB88-vdW": [-4.3, -4.1, -4.0], "RPBE": [-11.7, -10.3, -9.2], "range": [8.0, 6.6, 5.6], "range_without_RPBE": [0.6, 0.4, 0.4]}}}, "in_rev-vdW-DF2": {"apart": {"SiHF3*": "Si to 1 Mo; H to 1 Mo", "F*": "F to 1 Mo", "SiHF2*": "Si to 1 Mo and 2 Si; H to 1 Mo"}, "along_the_path": {"before": {"eV_against_the_top_on_the_structures_mesh": -1.11, "parting_F1–Si2_Å": 1.63, "bonded": "Si to 1 Mo; H to 1 Mo"}, "top": {"eV_against_the_top_on_the_structures_mesh": 0.0, "parting_F1–Si2_Å": 2.98, "bonded": "F to 1 Mo and 1 Si; Si to 1 Mo; H to 1 Mo"}, "after": {"eV_against_the_top_on_the_structures_mesh": -0.4, "parting_F1–Si2_Å": 3.74, "bonded": "F to 1 Mo and 1 Si; Si to 1 Mo and 1 Si; H to 1 Mo"}}, "at_the_top": {"bonds_to_the_slab_Å": {"F1–Si(s)": [1.78], "F1–Mo(s)": [2.38], "Si2–Mo(s)": [2.33], "H3–Mo(s)": [1.82]}, "own_bonds_Å": {"Si2–H3": 1.76, "Si2–F4": 1.6, "Si2–F5": 1.6}, "bader_charge_e": -1.0, "bader_charges_e": {"F1": -0.86, "Si2": 1.95, "H3": -0.41, "F4": -0.85, "F5": -0.84}, "work_function_eV": {"clean": 4.45, "with_it": 4.79}, "d_band_centre_of_the_bonded_atoms_when_clean_eV": -0.11, "largest_move_of_a_slab_atom_Å": 0.19, "wavenumbers_cm-1": "14i 49 77 173 183 210 216 286 375 398 422 779 850 863 1550", "structure_Å": "F1 0.00 0.00 1.58; Si2 2.80 -0.77 2.27; H3 3.36 -2.26 1.51; F4 3.91 -0.04 3.18; F5 1.78 -1.26 3.40; Si(s) 0.32 -0.99 0.14; Mo(s) -0.48 1.64 -0.06; Mo(s) 2.91 -1.34 0.01"}}, "doubts": ["Some of these results are doubtful; see the notes after them."], "notes_on_the_results": {"doubts": ["On PET-MAD the molecule broke as it landed in 32 of 112 tries, so it probably also has a faster way to split than this one."]}, "run_times": ["a search for a fragment's poses with the learned potential PET-MAD (89 atoms): 694 s on 16 vCPUs (Intel Xeon).", "a search for a step's saddles with the learned potential PET-MAD, 3 runs (89 atoms): 1,069 to 1,989 s each on 16 vCPUs (AMD EPYC, Intel Xeon).", "rev-vdW-DF2 search for a saddle and its ends in our DFT code, with the learned potential PET-MAD choosing the steps, 3 runs (89 atoms): 549 to 1,399 s each on 16 vCPUs (AMD EPYC).", "rev-vdW-DF2 relaxation of a slab in our DFT code (84 atoms): 23 s on 16 vCPUs (AMD EPYC).", "rev-vdW-DF2 single point on a slab in our DFT code, with a search for lower electronic states, 3 runs (84 to 89 atoms): 23 to 669 s each on 16 vCPUs (AMD EPYC, Intel Xeon).", "r²SCAN+rVV10 single point on a slab in our DFT code, with a search for lower electronic states, 2 runs (84 to 89 atoms): 89 to 176 s each on 16 vCPUs (AMD EPYC, Intel Xeon).", "optB88-vdW single point on a slab in our DFT code, with a search for lower electronic states, 2 runs (84 to 89 atoms): 34 to 58 s each on 16 vCPUs (AMD EPYC, Intel Xeon).", "RPBE single point on a slab in our DFT code, with a search for lower electronic states, 2 runs (84 to 89 atoms): 37 to 83 s each on 16 vCPUs (AMD EPYC, Intel Xeon).", "searches for saddles and their ends with a learned potential, and not DFT (89 atoms): 13 s on one shared H100.", "rev-vdW-DF2 force constants of an adsorbate by finite differences in our DFT code (89 atoms): 656 s on 16 vCPUs (AMD EPYC)."]}